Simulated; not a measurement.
{"formula": "CaCu3Ge", "space_group": "Cmcm", "property": "relaxed structure and formation energy", "method": {"name": "r²SCAN", "program": "dft", "known_error": "On alloys and other crystals with few anions or none in our tests, it missed measured formation enthalpies by 0.05 eV per atom and volumes by 1.5% on average. Its competing phases and elements may have used any of our builds. Put on one zero, their energies agreed within 0.13 meV per atom in nine of ten, but about one magnetic run in fifty ended in another state."}, "notes": ["DFT took every step of the relaxation. No distortion of lower symmetry was looked for, except any that an order of spins or orbitals brings, so the crystal may be unstable against one.", "The hull is built from a list of measured and predicted phases of these elements, in the same method. Most of those were relaxed by a learned potential and then loosely by DFT, which in a few left the potential's cell as it was.", "In our tests the cohesive energies of 22 transition metals missed by 0.4 eV per atom on average, and a compound carries its elements' errors in proportion.", "The states at the Fermi level are averaged over about 0.1 eV.", "A label such as Cu1 counts that element's sites, in the structure's order.", "The formation energy is relative to fcc Ca, fcc Cu and diamond Ge.", "Our list of phases has no other structure of this formula, so none was compared."], "caution": "Some of these results are doubtful; see the notes after them.", "values": {"formation_energy_eV_per_atom": -0.204, "energy_above_hull_meV_per_atom": 105, "cohesive_energy_eV_per_atom": 3.73, "band_gap_eV": 0.0, "states_at_fermi_level_per_eV_per_atom": 0.43, "unenhanced_sommerfeld_coefficient_mJ_per_K2_per_mol_of_atoms": 1.02, "density_g_per_cm3": 6.02, "volume_Å3_per_atom": 16.72, "magnetic_order": "none", "dimensions_of_bonding": 3, "is_polar": false, "nearest_neighbours_Å": {"Cu–Ge": 2.39, "Ca–Ge": 3.07}, "neighbours": {"Ca": "4 Ge (2 at 3.07 and 2 at 3.11 Å) and 13 Cu at 3.13 to 3.39 Å", "Cu1": "1 Ge at 2.39 Å, 4 Cu at 2.45 Å and 5 Ca (2 at 3.13, 1 at 3.30 and 2 at 3.39 Å)", "Cu2": "2 Ge at 2.43 Å, 5 Cu (2 at 2.45, 1 at 2.59 and 2 at 2.86 Å) and 4 Ca (2 at 3.19 and 2 at 3.23 Å)", "Ge": "5 Cu (1 at 2.39 and 4 at 2.43 Å) and 4 Ca (2 at 3.07 and 2 at 3.11 Å)"}, "lowest_mixture_of_other_formulas": [{"formula": "CaCuGe", "space_group": "Pnma", "share_of_atoms": 0.6, "formation_energy_eV_per_atom": -0.515, "structure_is_from": "the Materials Project"}, {"formula": "Cu", "share_of_atoms": 0.4}], "energy_above_that_mixture_meV_per_atom": 105}, "structure": {"cell": {"a": 5.995, "b": 9.744, "c": 5.727}, "sites": [["Ca", "4c", 0, 0.2341, 0.25], ["Cu", "4c", 0, 0.8957, 0.25], ["Cu", "8e", 0.2839, 0, 0], ["Ge", "4c", 0, 0.6508, 0.25]], "relaxed_in": "r²SCAN", "before_relaxation": {"source": "a calculated one from the Alexandria database", "space_group": "Cmcm", "cell": {"a": 6.108, "b": 9.854, "c": 5.737}, "sites": [["Ca", "4c", 0, 0.2325, 0.25], ["Cu", "4c", 0, 0.8977, 0.25], ["Cu", "8e", 0.2874, 0, 0], ["Ge", "4c", 0, 0.6541, 0.25]]}}, "notes_on_the_results": {"notes": ["Started from a learned potential's guess instead, DFT relaxes the crystal into another form, which isn't clearly lower.", "No lower state came from starting with parallel spins."]}, "run_times": {"relaxation_and_ground_state": ["The learned potential PET-MAD, first guess at the structure, which DFT may not use (10 atoms): 15 s on 4 vCPUs (AMD EPYC).", "r²SCAN single point, 10 runs (10 atoms): from 9 s (72 k-points, spin-polarised) to 47 s (576 k-points) on 4 vCPUs (Intel Xeon), summing to 3.9 min.", "r²SCAN relaxation, 4 runs (10 atoms): from 10 s (560 k-points, 5 steps) to 48 s (576 k-points, 5 steps) on 16 vCPUs, summing to 1.9 min.", "r²SCAN relaxation (10 atoms, 96 k-points, 4 steps): 9 s on 4 vCPUs (Intel Xeon).", "r²SCAN single point with band energies (10 atoms, 256 k-points, bands at 240 k-points): 9 s on 16 vCPUs (AMD EPYC).", "Together these used 50 vCPU-minutes."]}}